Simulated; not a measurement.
{"fragment": "SiI2", "formula": "SiI2", "covered_by": "Cl*, 6 in the cell, or 4.4 a nm²", "face": "Mo₃Si(110)", "about": "Part of a network of reactions for the thermal atomic layer deposition of Mo3Si on itself. The slab was cut from the crystal at rev-vdW-DF2's lattice (a = 4.891 Å), and is 6.7 Å thick, with its lowest 44% of atoms held and Si outermost. In rev-vdW-DF2 it had the lowest surface energy of 15 endings of 5 low-index faces that aren't polar, each in its smallest cell, at chemical potentials midway between those of the film's equilibria with its two neighbouring solids. In rev-vdW-DF2's tests of this slab with Cl, CO and an adatom, a finer k-mesh than the energies' moved an energy of adsorption by up to 0.008 eV (0.5%), a wider cell (where the site was the same) by 0.005 eV (0.3%), and more held layers by 0.05 eV (3.1%), where the percentages are of those energies' mean size.", "method": "Plane-wave PAW DFT in our DFT code. rev-vdW-DF2 made the structures and vibrations, from starts that learned potentials proposed, and r²SCAN+rVV10, optB88-vdW and RPBE are single points on those structures. optB88-vdW is close kin to rev-vdW-DF2, so their agreement shows little. RPBE has no dispersion, so it binds large fragments too weakly, to the slab and to each other. A star marks what is adsorbed. Energies are electronic, with no zero-point energy unless they say so. PET-MAD ran with D3 dispersion. The slab is Mo48Si24, with its lowest 32 atoms held, in a cell of 1.35 nm² by 22.5 Å, with a dipole correction. Its k-mesh is 2×2 shifted for structures and 3×3 shifted for energies, which are extrapolated from a Gaussian smearing of 0.2 eV. Each energy had a search for lower electronic states. rev-vdW-DF2's also tested for a magnet, and the other methods have spin only where it found one. In a bond or a structure the slab's atoms are marked (s) and the layer's (l), and z is from the slab's highest atom under the layer alone. Atoms count as bonded within 1.22 times the sum of their covalent radii plus 0.1 Å, and hollows of different stacking aren't told apart. Wavenumbers are with the slab held still, so by the reduced mass the stretch of a bond to one of its atoms is too low, by up to about half where that atom is much the lighter. The layer is held still too, so the stretch of a heavy atom's bond to one of its light atoms can be several times too low. The layer's copies are spectators, and whatever the equation names is added to them. Every structure has that same count, which stay whole on the slab but are arranged anew, and its energy is taken against the layer alone, as its own search arranged it, which needn't be the lowest way. What is added can squeeze the spectators into the rest of a small cell, which can cost more than on a wide face at this coverage. Only a metal atom that is added, bare or in a complex, may bond to spectators, and not if one of its ligands is their like. Any other bond to one counts as another species, and so as another step. Whether such a layer would form, or last at a process's temperature, isn't tested here.", "the_layer_alone_in_rev-vdW-DF2": {"copies_by_their_bonds": {"Cl to 1 Mo and 1 Si": 6}}, "known_errors": ["Against 9 binding energies of H, O and small molecules on Ru, Rh and Ir, derived from measurements, the mean absolute error was 0.33 eV (29% of the mean size) in rev-vdW-DF2, 0.49 (43%) in r²SCAN+rVV10, 0.33 (29%) in optB88-vdW and 0.29 (25%) in RPBE. In rev-vdW-DF2, all of them were too strong. RPBE's error is mostly that of NH₃ and two alkanes, which it binds too weakly or not at all. In rev-vdW-DF2, 7 differences between them of over 0.2 eV (0.61 on average) were 25% off, and 100% had the right sign. So rev-vdW-DF2 missed our pass mark (0.2 eV and 25%, with differences under 50% off and 85% right in sign). Trends between faces are barely tested. No measured case had a halogen, a precursor or a large ligand, or was on Mo or a compound.", "That check is of clean faces. Among spectators only two values were checked, water's binding among O on Ru and CO's barrier to burning among O on Rh (with 0.44 of a layer, against the measured 0.5), and the mean absolute error was 0.18 eV (20% of the mean size) in rev-vdW-DF2, 0.33 (37%) in r²SCAN+rVV10, 0.18 (21%) in optB88-vdW and 0.27 (30%) in RPBE. These are too few for a pass.", "A lower arrangement may exist. A fragment that is no step's reactant has seldom had such a start.", "Of 161 random states and tops on covered faces, a search twice as long from another seed found one lower by over 0.1 eV for 29 (18%), by 1.12 eV at most, and only a higher one for 25. It found one for 1 of the 2 that had none.", "In 14 random cases with no spin in the narrower cells, VASP's r²SCAN+rVV10 gave the saddles' heights over their two ends within 0.008 eV of this program's on average (1.0% of their mean size), and 0.04 eV at worst."], "search": "The learned potential PET-MAD relaxed 64 starts, and then 32 changes to the lowest. Some were set aside, as it bonded to a spectator (13 starts); it broke up (6 starts); a spectator rose out of contact with the slab (2 starts). Another learned potential relaxed the lowest again. DFT relaxed 5 of the proposed structures.", "reaction": "SiI2(g) → SiI2*", "its_energy_eV": {"covered": {"rev-vdW-DF2": -2.9, "r²SCAN+rVV10": -3.24, "optB88-vdW": -2.87, "RPBE": -1.76, "range": "1.48 eV, 55% of their mean size (0.37 eV without RPBE)", "signs": "agree"}, "clean": {"rev-vdW-DF2": -2.97, "r²SCAN+rVV10": -3.07, "optB88-vdW": -2.9, "RPBE": -1.82}}, "rise_from_the_clean_face_eV": {"rev-vdW-DF2": 0.06, "r²SCAN+rVV10": -0.16, "optB88-vdW": 0.03, "RPBE": 0.06, "range": "0.22 eV, of values near zero (0.22 eV without RPBE)", "signs": "differ"}, "in_rev-vdW-DF2": {"bonded": "I to 1 Mo; Si to 1 Mo and 1 Si", "bonded_on_the_clean_face": "I to 1 Mo (×2); Si to 1 Mo and 1 Si", "bonds_to_the_slab_Å": {"I1–Mo(s)": [2.9], "Si2–Si(s)": [2.39], "Si2–Mo(s)": [2.47]}, "own_bonds_Å": {"I1–Si2": 2.63, "Si2–I3": 2.48}, "bader_charge_e": -0.16, "bader_charges_e": {"I1": -0.33, "Si2": 0.58, "I3": -0.4}, "work_function_eV": {"the_layer_alone": 5.11, "with_it": 4.98}, "wavenumbers_cm-1": "27 43 47 70 92 108 197 255 404", "to_the_nearest_spectators_Å": ["I3–Cl(l) 3.67", "I1–Cl(l) 3.86", "I3–Cl(l) 3.94"], "structure_Å": "I1 0.00 0.00 2.39; Si2 -1.37 2.13 1.69; I3 -2.38 2.83 3.86; Mo(s) -0.01 0.03 -0.51; Mo(s) -0.85 3.15 -0.49; Si(s) -2.48 0.88 -0.01; Cl(l) -5.30 2.97 1.65; Cl(l) 2.71 -2.67 1.70; Cl(l) -3.65 5.86 1.69"}, "doubts": ["Some of these results are doubtful; see the notes after them."], "notes_on_the_results": {"doubts": ["In rev-vdW-DF2 1 of 5 starts of SiI2* on the clean face didn't stay as they were. The lowest of those became 2 I* + Si*, 0.32 eV below the given state, which may be short-lived."]}, "run_times": ["a search for a fragment's layers with the learned potential PET-MAD (92 atoms): 3,029 s on 16 vCPUs (AMD EPYC).", "anneals by molecular dynamics, and relaxations with a learned potential, and not DFT (78 atoms): 100 s on one shared H100.", "relaxations with a learned potential, and not DFT, 2 runs (78 to 81 atoms): 1 to 2 s each on one shared H100.", "rev-vdW-DF2 relaxation of a slab in our DFT code, 9 runs (78 to 81 atoms): 53 to 335 s each on 16 vCPUs (AMD EPYC, Intel Xeon).", "rev-vdW-DF2 single point on a slab in our DFT code, with a search for lower electronic states, 3 runs (78 to 81 atoms): 28 to 613 s each on 16 vCPUs (AMD EPYC, Intel Xeon).", "a search for a fragment's poses with the learned potential PET-MAD (75 atoms): 483 s on 16 vCPUs (AMD EPYC).", "a search for a fragment's poses among spectators with the learned potential PET-MAD (81 atoms): 279 s on 16 vCPUs (AMD EPYC).", "r²SCAN+rVV10 single point on a slab in our DFT code, with a search for lower electronic states, 2 runs (78 to 81 atoms): 134 to 159 s each on 16 vCPUs (AMD EPYC).", "optB88-vdW single point on a slab in our DFT code, with a search for lower electronic states, 2 runs (78 to 81 atoms): 48 to 61 s each on 16 vCPUs (AMD EPYC).", "RPBE single point on a slab in our DFT code, with a search for lower electronic states, 2 runs (78 to 81 atoms): 48 to 78 s each on 16 vCPUs (AMD EPYC, Intel Xeon).", "rev-vdW-DF2 force constants of an adsorbate by finite differences in our DFT code (81 atoms): 261 s on 16 vCPUs (AMD EPYC)."]}